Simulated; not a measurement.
{"formula": "Ag2BiS3", "space_group": "P-1", "property": "orbital make-up of the electronic states", "method": {"name": "r²SCAN, with Löwdin's projections of the states", "program": "our DFT code", "known_error": "In our tests on 61 crystals, our DFT code and VASP agreed within 0.05 eV on a centre and 1 point on a share nine times in ten, but another choice of orbitals often changes a share by 10 to 60% of itself, and typically moves a centre by 0.1 eV, or by 0.3 for an early metal's d and 0.7 for a metal's p."}, "notes": ["Our DFT code projects the states on free atoms' orbitals, made orthogonal by Löwdin's method, and our own script averages over energy, so counts and shares are approximate.", "A shell's centre is the mean energy of the middle 80% of its filled states, over all its element's atoms, and its marks are the means around their 10% and 90% points. Its count includes its share of the bonds, so a formally empty shell has one too.", "Energies are from the Fermi level, and states are counted down to −12 eV, or −17 for Bi 6s, Bi 6p and S 3p. A shell may have gaps between its marks, so its centre is a mean and needn't be a level. Weight in a distant band can pull a mark far out, and the centre too.", "Densities of states are of both spins, and are converged to about 5%, except beside narrow peaks and in dips. Those at the Fermi level are averaged over about 0.1 eV, so beside a steep edge they take in its tail.", "The rest of the states lies in shells that aren't named, such as most elements' outer s, or in no orbital, as between the atoms. Most metals' empty p shells aren't projected on, so their neighbours' counts and shares take in part of that weight.", "These states are calculated without spin–orbit coupling, which would split Bi 6p."], "values": {"filled_shells": {"Ag 4d": {"electrons_per_atom": 9.7, "centre_eV": -3.68, "lower_mark_eV": -4.9, "upper_mark_eV": -2.1}, "Bi 6s": {"electrons_per_atom": 1.9, "centre_eV": -10.5, "lower_mark_eV": -14.2, "upper_mark_eV": -3.9}, "Bi 6p": {"electrons_per_atom": 2.2, "centre_eV": null, "lower_mark_eV": null, "upper_mark_eV": -1.4}, "S 3p": {"electrons_per_atom": 4.7, "centre_eV": -3.04, "lower_mark_eV": -5.3, "upper_mark_eV": -0.8}}, "states_at_the_fermi_level_per_eV_per_atom": 0.41, "mean_states_per_eV_per_atom_in_ranges_from_the_fermi_level": {"−1.5 to 0 eV": 0.55, "−0.3 to 0 eV": 0.49, "0 to 0.3 eV": 0.41, "0 to 1.5 eV": 0.11}, "shares_at_the_fermi_level_percent": {"S 3p": 67, "Ag 4d": 23, "Bi 6p": 3, "Bi 6s": 2, "the rest": 4}, "states_at_the_fermi_level_per_eV_per_atom_of_its_element": {"Ag 4d": 0.28, "Bi 6s": 0.054, "Bi 6p": 0.083, "S 3p": 0.55}}, "structure": {"cell": {"a": 6.635, "b": 6.851, "c": 6.779, "alpha": 60.54, "beta": 71.96, "gamma": 82.07}, "sites": [["Ag", "1a", 0, 0, 0], ["Ag", "1f", 0.5, 0, 0.5], ["Ag", "2i", -0.0081, 0.6558, 0.678], ["Bi", "2i", 0.4965, 0.6648, 0.1721], ["S", "2i", 0.2326, 0.0451, 0.2228], ["S", "2i", 0.2012, 0.3297, 0.6234], ["S", "2i", 0.2864, 0.6823, 0.8594]], "relaxed_in": "r²SCAN", "starting_structure": "a calculated one from the Alexandria database"}, "ground_state": {"method": "r²SCAN", "program": "our DFT code", "energy_above_hull_meV_per_atom": 43, "magnetic_order": "none"}, "notes_on_the_results": {"notes": ["Part of Bi 6p lies far down, among the s bands, which pull its lower mark down to −12.7 eV, and can pull its centre too, which comes out at −4.71 eV, so neither is given as a value.", "Within 1.5 eV of the Fermi level the density of states, per eV and atom and averaged over about 0.1 eV, is highest (0.79) at the lower end of that range. Within 1.5 eV of the Fermi level it is lowest (0.000) at +1.15 eV."]}, "run_times": {"this_property": ["Our DFT code, r²SCAN single point with density of states (12 atoms, 252 k-points, 1,452-point k-mesh for the density of states): 74 s on 16 vCPUs (AMD EPYC)."]}}